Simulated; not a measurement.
{"formula": "Cs2Re2S5", "space_group": "R-3c", "property": "orbital make-up of the electronic states", "method": {"name": "r²SCAN+rVV10, with Löwdin's projections of the states", "program": "our DFT code", "known_error": "In our tests on 61 crystals, our DFT code and VASP agreed within 0.05 eV on a centre and 1 point on a share nine times in ten, but another choice of orbitals often changes a share by 10 to 60% of itself, and typically moves a centre by 0.1 eV, or by 0.3 for an early metal's d and 0.7 for a metal's p."}, "notes": ["Our DFT code projects the states on free atoms' orbitals, made orthogonal by Löwdin's method, and our own script averages over energy, so counts and shares are approximate.", "A shell's centre is the mean energy of the middle 80% of its filled states, over all its element's atoms, and its marks are the means around their 10% and 90% points. Its count includes its share of the bonds, so a formally empty shell has one too.", "Energies are from the valence-band top, and states are counted down to −12 eV, or −17 for Cs 5p and S 3p. A shell may have gaps between its marks, so its centre is a mean and needn't be a level. Weight in a distant band can pull a mark far out, and the centre too.", "The shares of the highest filled and the lowest empty state are means over any states that are degenerate with them. Those within 0.3 eV can differ, since a flatter band nearby can outweigh that state.", "The rest of the states lies in shells that aren't named, such as most elements' outer s, or in no orbital, as between the atoms. Most metals' empty p shells aren't projected on, so their neighbours' counts and shares take in part of that weight.", "The empty d shell of Cs isn't projected on, so the other atoms' shares take in part of that weight.", "These states are calculated without spin–orbit coupling, which would split Cs 5p and Re 5d.", "The remaining notes are on the crystal's structure and ground state.", "The gap in r²SCAN+rVV10 is typically 20 to 30% too narrow, by our tests."], "caution": "The crystal's structure or ground state is in some doubt; see the notes after the results.", "values": {"filled_shells": {"Cs 5p": {"electrons_per_atom": 6.0, "centre_eV": -8.61, "lower_mark_eV": -8.9, "upper_mark_eV": -8.0}, "Re 5d": {"electrons_per_atom": 5.5, "centre_eV": -4.08, "lower_mark_eV": -6.8, "upper_mark_eV": -1.6}, "S 3p": {"electrons_per_atom": 4.6, "centre_eV": -3.66, "lower_mark_eV": -6.8, "upper_mark_eV": -0.6}}, "shares_within_0.3_eV_of_the_valence_band_top_percent": {"S 3p": 89, "Re 5d": 1, "the rest": 10}, "shares_within_0.3_eV_of_the_conduction_band_bottom_percent": {"Re 5d": 57, "S 3p": 31, "the rest": 12}, "shares_of_the_highest_filled_state_percent": {"S 3p": 90, "Re 5d": 1, "the rest": 9}, "shares_of_the_lowest_empty_state_percent": {"Re 5d": 53, "S 3p": 35, "the rest": 12}}, "structure": {"cell": {"a": 13.795, "c": 28.191}, "sites": [["Cs", "36f", 0.0274, 0.2085, 0.1784], ["Re", "36f", 0.0115, 0.1145, 0.5377], ["S", "6a", 0, 0, 0.25], ["S", "12c", 0, 0, 0.104], ["S", "36f", 0.0213, 0.212, 0.4651], ["S", "36f", 0.0174, 0.2505, 0.5953]], "relaxed_in": "r²SCAN+rVV10", "starting_structure": "a measured one from the Crystallography Open Database"}, "ground_state": {"method": "r²SCAN+rVV10", "program": "our DFT code", "energy_above_hull_meV_per_atom": 16, "magnetic_order": "none"}, "notes_on_the_results": {"notes": ["The highest energy at which Cs 5p holds most of the states is −8.14 eV, and the next band begins 0.45 eV above that.", "The remaining notes are on the crystal's structure and ground state.", "The crystal's relaxation moved far from the starting structure."]}, "run_times": {"this_property": ["Our DFT code, r²SCAN+rVV10 single point with density of states (54 atoms, 3×3×3 k-mesh, 5×5×5 k-mesh for the density of states): 2.7 min on 16 vCPUs (AMD EPYC)."]}}